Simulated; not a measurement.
{"formula": "MnPtSbO6", "space_group": "Pc", "property": "electronic permittivity and Born charges", "method": {"name": "HSE06 perturbation theory, with the ions held, on the structure from r²SCAN+U (U = 1.7 eV on Mn), in its magnetic order", "program": "dft", "known_error": "In our tests of HSE06 on 15 magnetic insulators, beside four in which it gave no value or didn't finish, the electronic permittivity was typically 6% from the measured one, and no crystal's mean error was much over 10%, except in two compounds of Eu, whose values were 20 and 51% too high."}, "notes": ["The indices and the reflectance, at normal incidence, hold well below the gap and above the vibrations, and the polarisability is by Clausius and Mossotti's relation. A single permittivity is a mean over directions, and the single index and the reflectance follow from the mean electronic permittivity. The principal indices are listed lowest first, and the birefringence is their spread.", "Tensors have x along a and y in the plane of a and b, and a Born tensor is that of the atom at its site's listed position, with a row for each direction of the field. An element's sites are numbered in the structure's order.", "The structure's stability wasn't tested in HSE06.", "The values leave out spin–orbit coupling.", "The remaining notes are on the crystal's structure and ground state.", "In our tests on oxides, the gap in r²SCAN with a U missed measured ones by 0.5 eV on average, and was about as often too wide as too narrow.", "r²SCAN+U can choose the wrong magnetic order, or give one to a crystal that really has none."], "caution": "Some of these results are doubtful; see the notes after them.", "values": {"electronic_permittivity": 5.89, "refractive_index": 2.43, "principal_refractive_indices": [2.354, 2.355, 2.565], "birefringence": 0.211, "reflectance_below_the_gap": 0.173, "electronic_polarisability_Å3_per_formula_unit": 14.6, "electronic_permittivity_tensor": [[5.55, 0, -0.12], [0, 5.54, 0], [-0.12, 0, 6.56]], "born_charges_e": [{"site": "Mn", "mean": 3.77, "tensor": [[3.54, 0.65, -0.39], [0.66, 3.54, 0.34], [-0.33, 0.34, 4.23]]}, {"site": "Pt", "mean": 3.25, "tensor": [[2.95, 0.91, -0.02], [0.91, 2.97, 0.09], [0.01, -0.08, 3.84]]}, {"site": "Sb", "mean": 5.38, "tensor": [[5.36, 0.85, -0.08], [0.87, 5.37, 0.29], [-0.13, -0.37, 5.41]]}, {"site": "O1", "mean": -2.16, "tensor": [[-2.26, 1.28, 0.04], [1.24, -2.21, -0.13], [0.16, -0.14, -2.01]]}, {"site": "O2", "mean": -2.0, "tensor": [[-1.83, 0.86, 0.22], [0.81, -1.82, -0.39], [0.39, -0.52, -2.33]]}, {"site": "O3", "mean": -2.11, "tensor": [[-1.85, 0.82, 0.31], [0.92, -2.0, -0.3], [0.46, -0.5, -2.49]]}, {"site": "O4", "mean": -1.98, "tensor": [[-2.18, 1.13, 0.28], [1.15, -2.24, -0.35], [0.11, -0.08, -1.51]]}, {"site": "O5", "mean": -1.93, "tensor": [[-1.72, 0.73, -0.29], [0.78, -1.74, 0.16], [-0.52, 0.4, -2.31]]}, {"site": "O6", "mean": -2.23, "tensor": [[-2.0, 1.05, -0.07], [0.95, -1.86, 0.09], [-0.15, 0.11, -2.83]]}]}, "structure": {"cell": {"a": 4.599, "b": 4.603, "c": 10.301, "beta": 114.88}, "sites": [["Mn", "2a", 0, 0.2488, 0], ["Pt", "2a", 0.3324, 0.2391, 0.3342], ["Sb", "2a", 0.665, 0.2629, 0.6681], ["O", "2a", 0.0229, 0.0729, 0.8351], ["O", "2a", 0.3105, 0.4483, 0.5018], ["O", "2a", 0.3619, 0.0401, 0.1679], ["O", "2a", 0.6364, 0.4602, 0.8319], ["O", "2a", 0.6959, 0.0611, 0.5022], ["O", "2a", 0.9728, 0.4272, 0.1634]], "relaxed_in": "r²SCAN+U (U = 1.7 eV on Mn)", "starting_structure": "a guess, made by putting other elements into another crystal's structure, and relaxing or resizing it with learned potentials"}, "ground_state": {"method": "r²SCAN+U", "program": "dft", "energy_above_hull_meV_per_atom": 16, "magnetic_order": "ferromagnetic"}, "notes_on_the_results": {"notes": ["Where the gap without exact exchange is narrow or closed, as it is here, HSE06's electronic permittivity can be far off."]}, "run_times": {"this_property": ["HSE06 single point (18 atoms, 40 k-points, spin-polarised): 4.5 min on 16 vCPUs (Intel Xeon).", "HSE06 DFPT permittivity and Born charges with their ground state (18 atoms, 40 k-points, further k-points of its own for the field's response, spin-polarised): 8.4 min on 32 vCPUs (Intel Xeon).", "Together these used 5.7 vCPU-hours."]}}